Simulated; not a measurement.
{"subject": "Diffusion of one Au adatom at a close-packed step of Ag(100)", "series": ["Adatoms at a close-packed step of Ag(100), in which the adatom changes", "Au adatoms at a close-packed step of metals' fcc (100) faces, in which the substrate's metal changes"], "substrate": "The cell has Ag₈₀ and one adatom, in 11.53 × 13.21 Å at 84°, and is 24.0 Å high. It was cut from the fcc crystal (a = 4.077 Å in r²SCAN+rVV10), with close-packed rows along x, and its lowest 40 atoms are held. The slab is the vicinal (9 1 1) face, whose straight steps have no kinks and lie only four or five rows apart. The clean slab was relaxed in each semilocal method, also from one random shake, which found nothing lower by over 0.02 eV. No other reconstruction was tried, whatever the real face does.", "method": {"r²SCAN+rVV10": "Plane-wave PAW in the DFT code, with a cutoff of 450 eV (the middle of a smooth one), 3 × 3 k-points centred on Γ, Gaussian smearing of 0.15 eV extrapolated to zero, and a dipole correction. Sites and saddles were run without spin, unless a test of each found a lower magnetic state. Each site and saddle is converged to 0.03 eV/Å on DFT's own forces, and each saddle's DFT curvature along its path is negative or nearly zero, unless a doubt says otherwise. Forces had an SCF tolerance of 1e-6 eV an atom, which is looser than the default. Each energy had the default, and the program's search for lower electronic states.", "PBEsol": "Converged in the same way at its own lattice constant (-0.6%), with a cutoff of 420 eV. Its points began at r²SCAN+rVV10's, and it had no search of its own for other sites or paths.", "RPBE": "Converged in the same way at its own lattice constant (+3.3%), with a cutoff of 420 eV. Its points began at r²SCAN+rVV10's, and it had no search of its own for other sites or paths.", "search": "The learned potential PET-MAD-S v1.6.0, corrected to this case's 26 r²SCAN+rVV10 points, proposed the structures. From 19 unlike places it found 4 sites and traced 6 paths between sites, and 1 exchange with one surface atom, of which DFT followed the lowest if it came within about 0.6 eV of the hops. Every energy here is DFT's, but which sites a saddle joins, and the stability of each point in other directions, rest on that corrected potential.", "left_out": "The energies have no zero-point or thermal part, and no spin–orbit coupling. The cell is neutral, and the surface has no defects but those named."}, "known_errors": ["Against 5 measured barriers along steps, r²SCAN+rVV10's median error is 35% (0.27 eV), and against 10 measured Ehrlich–Schwoebel barriers it is 0.15 eV (120% of their mean size), with 0.68 eV the worst. PBEsol's are 39% and 136%, and RPBE's 30% and 98%. Always guessing the median measured value would err by 18% and 0.05 eV (44%), so both miss our marks. It was noticed afterwards that one measured descent probably counts from a trap at the step's brink. Counted so, r²SCAN+rVV10's median error falls to 0.10 eV (85%), which still misses. Real steps have kinks, at which descent can be easier. On flat faces, mostly of metals, r²SCAN+rVV10's barriers have a median error of 26% against 87 measurements, which misses our mark of 20%.", "Against 26 measured adsorption energies of metal atoms, nearly all on metals, r²SCAN+rVV10's median error is 26% (0.53 eV; always guessing the measured median gives 15%), and it binds too strongly in 21. That misses our mark of 10%.", "A harder search from other starts, begun on another potential, was made for 7 random cases of this sort (1 slower one had not ended, and may do worse). It changed none of 27 barriers by over 0.03 eV, and 1 more had a value in only one of the searches. Rearranged structures are only met by chance, and it met one over 0.1 eV below the usual search's lowest in none of those cases.", "In 4 random cases at steps, one more layer with a finer k-mesh and more vacuum changed barriers by a mean of 0.02 eV (4% of their mean size) and at most 0.05 eV, and adsorption energies by a mean of 0.01 eV (1% or less of their mean size) and at most 0.01 eV. It changed one case's Ehrlich–Schwoebel barriers by more, from +0.09 to -0.06 eV by a hop, and from -0.07 to -0.16 by exchange. Wider terraces weren't tried. "], "meanings": "An adsorption energy is from the clean slab and the free atom, and is negative where the atom binds. The terrace's hop runs along the step, between the first and second rows behind the edge's own. A barrier for descending counts from the lowest site at the brink, or from the terrace's if the brink has none. An Ehrlich–Schwoebel barrier is the descent's saddle less that of the terrace's hop. In an exchange the adatom takes the place of an atom of the edge, and pushes it out to the step's foot. Exchange on the terrace and along the foot isn't covered, though on some (100) faces it is the terrace's easier move.", "energies_eV": {"barrier for hopping on the terrace": {"r²SCAN+rVV10": 0.631, "PBEsol": 0.657, "RPBE": 0.447}, "barrier for hopping along the step's foot": {"r²SCAN+rVV10": 0.375, "PBEsol": 0.395, "RPBE": 0.266}, "barrier for descending by a hop": {"r²SCAN+rVV10": 0.794, "PBEsol": 0.786, "RPBE": 0.467}, "Ehrlich–Schwoebel barrier, by a hop": {"r²SCAN+rVV10": 0.229, "PBEsol": 0.179, "RPBE": 0.066}, "barrier for descending by exchange": {"r²SCAN+rVV10": 0.498, "PBEsol": 0.56, "RPBE": 0.468}, "Ehrlich–Schwoebel barrier, by exchange": {"r²SCAN+rVV10": -0.068, "PBEsol": -0.047, "RPBE": 0.066}, "energy at the step's foot, from the terrace": {"r²SCAN+rVV10": -0.293, "PBEsol": -0.278, "RPBE": -0.121}, "adsorption energy at the step's foot": {"r²SCAN+rVV10": -3.754, "PBEsol": -3.604, "RPBE": -2.482}}, "agreement_between_methods": ["The barrier for hopping along the step's foot spans 0.129 eV among these 3 methods, or 37% of their mean size.", "They disagree on the sign of the Ehrlich–Schwoebel barrier, by exchange.", "The adsorption energy at the step's foot spans 1.272 eV among these 3 methods, or 39% of their mean size.", "Of descent by a hop and descent by exchange, descent by exchange is lower in r²SCAN+rVV10 and PBEsol, while the two lie within 0.02 eV in RPBE."], "rates_per_second": {"about": "At 25, 100, 250 and 400 °C, for crossing one copy of that saddle from the site that its barrier counts from, by transition-state theory with no tunnelling or recrossing. Every method takes r²SCAN+rVV10's prefactors, which treat the adatom alone, on a held slab, as a quantum harmonic oscillator. The prefactors haven't been checked against measurements, and an error of 0.1 eV in a barrier changes a rate 49-fold at 25 °C and 5.6-fold at 400 °C.", "hopping on the terrace": {"prefactor": "2.0e12, 2.0e12, 2.0e12, 2.0e12 (from vibrations of 2.1, 2.1 and 2.8 THz at the site, and 2.0 and 3.1 THz across the saddle)", "r²SCAN+rVV10": "4.2e1, 5.9e3, 1.6e6, 3.7e7", "PBEsol": "1.5e1, 2.6e3, 9.1e5, 2.4e7", "RPBE": "5.4e4, 1.8e6, 9.6e7, 8.8e8", "fastest_over_slowest": "3.5e3, 6.9e2, 1.1e2, 37"}, "hopping along the step's foot": {"prefactor": "2.2e12, 2.2e12, 2.2e12, 2.2e12 (from vibrations of 2.0, 2.4 and 2.7 THz at the site, and 1.9 and 3.0 THz across the saddle)", "r²SCAN+rVV10": "1.0e6, 1.9e7, 5.4e8, 3.4e9", "PBEsol": "4.6e5, 1.0e7, 3.4e8, 2.4e9", "RPBE": "7.0e7, 5.6e8, 6.0e9, 2.2e10", "fastest_over_slowest": "1.5e2, 55, 17, 9.2"}, "descending by a hop": {"prefactor": "1.9e12, 1.9e12, 1.9e12, 1.9e12 (from vibrations of 2.1, 2.1 and 2.8 THz at the site, and 2.0 and 3.2 THz across the saddle)", "r²SCAN+rVV10": "7.2e-2, 3.6e1, 4.3e4, 2.2e6", "PBEsol": "9.9e-2, 4.6e1, 5.1e4, 2.5e6", "RPBE": "2.4e4, 9.4e5, 6.1e7, 6.1e8", "fastest_over_slowest": "3.4e5, 2.6e4, 1.4e3, 2.8e2"}, "descending by exchange": {"prefactor": "2.0e12, 2.0e12, 2.0e12, 2.0e12 (assumed to be that for hopping on the terrace, so these rates may be tenfold off or more)", "r²SCAN+rVV10": "7.5e3, 3.7e5, 3.1e7, 3.6e8", "PBEsol": "6.7e2, 5.3e4, 7.9e6, 1.3e8", "RPBE": "2.4e4, 9.3e5, 6.1e7, 6.1e8", "fastest_over_slowest": "36, 17, 7.7, 4.9"}}, "sites_and_saddles_in_r²SCAN+rVV10": {"terrace site": {"nearest_neighbours_A": "4 Ag at 2.73", "distance_beyond_the_edge's_row_A": -4.27, "height_over_the_edge's_row_A": 1.85, "most_displaced_atom_of_the_slab": "Ag, by 0.08 Å", "adatom's_Bader_charge_e": -0.35, "adatom's_Hirshfeld_moment_muB": 0.0, "change_in_the_work_function_eV": 0.12, "atoms_around_the_adatom_A": "Au 0.00 0.00 0.00; Ag -1.49 -1.19 -1.95; Ag 1.49 1.72 -1.51; Ag -1.49 1.72 -1.51; Ag 1.49 -1.19 -1.95; Ag 0.00 0.60 -3.75"}, "saddle on the terrace": {"energy_over_the_terrace_site_eV": 0.631, "nearest_neighbours_A": "2 Ag at 2.63", "distance_beyond_the_edge's_row_A": -4.26, "height_over_the_edge's_row_A": 2.19, "most_displaced_atom_of_the_slab": "Ag, by 0.10 Å", "adatom's_Bader_charge_e": -0.36, "adatom's_Hirshfeld_moment_muB": 0.0, "change_in_the_work_function_eV": 0.17, "adatom's_rough_share_of_the_motion_along_the_path": 0.95, "atoms_around_the_adatom_A": "Au 0.00 0.00 0.00; Ag 0.00 1.82 -1.90; Ag 0.00 -1.17 -2.35; Ag 2.87 1.72 -1.86; Ag -2.87 1.72 -1.86; Ag -2.88 -1.10 -2.29; Ag 2.88 -1.10 -2.30"}, "site at the brink": {"energy_over_the_terrace_site_eV": 0.065, "nearest_neighbours_A": "2 Ag at 2.72, 1 Ag at 2.73, 1 Ag at 2.74", "distance_beyond_the_edge's_row_A": -1.4, "height_over_the_edge's_row_A": 1.8, "most_displaced_atom_of_the_slab": "Ag, by 0.08 Å", "adatom's_Bader_charge_e": -0.35, "adatom's_Hirshfeld_moment_muB": 0.0, "change_in_the_work_function_eV": 0.14, "atoms_around_the_adatom_A": "Au 0.00 0.00 0.00; Ag -1.49 -1.22 -1.92; Ag 1.50 -1.22 -1.92; Ag -1.48 1.72 -1.53; Ag 1.48 1.72 -1.53; Ag 0.00 0.61 -3.71"}, "saddle of the descent by a hop": {"energy_over_the_terrace_site_eV": 0.86, "nearest_neighbours_A": "2 Ag at 2.63", "distance_beyond_the_edge's_row_A": 0.68, "height_over_the_edge's_row_A": 2.07, "most_displaced_atom_of_the_slab": "Ag, by 0.07 Å", "adatom's_Bader_charge_e": -0.35, "adatom's_Hirshfeld_moment_muB": 0.0, "change_in_the_work_function_eV": 0.25, "adatom's_rough_share_of_the_motion_along_the_path": 0.99, "atoms_around_the_adatom_A": "Au 0.00 0.00 0.00; Ag 1.50 -0.34 -2.12; Ag -1.51 -0.35 -2.12; Ag 0.00 1.47 -3.78; Ag 1.44 -3.19 -2.54; Ag -1.45 -3.19 -2.54"}, "saddle of the descent by exchange": {"energy_over_the_terrace_site_eV": 0.563, "nearest_neighbours_A": "1 Ag at 2.62, 2 Ag at 2.66, 1 Ag at 2.81, 1 Ag at 2.94", "distance_beyond_the_edge's_row_A": -0.98, "height_over_the_edge's_row_A": 1.03, "most_displaced_atom_of_the_slab": "Ag, by 1.37 Å, with its neighbours 1 Ag at 2.66, 1 Au at 2.66, 1 Ag at 2.76, 1 Ag at 2.90 Å", "adatom's_Bader_charge_e": -0.37, "adatom's_Hirshfeld_moment_muB": 0.0, "change_in_the_work_function_eV": 0.12, "adatom's_rough_share_of_the_motion_along_the_path": 0.51, "atoms_around_the_adatom_A": "Au 0.00 0.00 0.00; Ag -1.10 -2.03 -1.23; Ag 2.16 1.31 -0.83; Ag -1.10 2.40 -0.38; Ag 1.91 -1.70 -1.17; Ag 0.49 0.06 -2.90; Ag -2.32 0.04 -2.96; Ag 0.55 2.93 -2.53; Ag -3.70 1.21 -0.86"}, "site at the step's foot": {"energy_over_the_terrace_site_eV": -0.293, "nearest_neighbours_A": "2 Ag at 2.73, 2 Ag at 2.78, 1 Ag at 2.82", "distance_beyond_the_edge's_row_A": 2.88, "height_over_the_edge's_row_A": -0.12, "most_displaced_atom_of_the_slab": "Ag, by 0.10 Å", "adatom's_Bader_charge_e": -0.36, "adatom's_Hirshfeld_moment_muB": 0.0, "change_in_the_work_function_eV": 0.09, "atoms_around_the_adatom_A": "Au 0.00 0.00 0.00; Ag 1.51 -1.06 -2.02; Ag -1.51 -1.06 -2.01; Ag -1.47 1.81 -1.51; Ag 1.46 1.82 -1.51; Ag 0.00 -2.81 -0.28; Ag 0.00 0.67 -3.80; Ag 2.88 -2.87 -0.31; Ag -2.89 -2.86 -0.31"}, "saddle along the step's foot": {"energy_over_the_terrace_site_eV": 0.082, "nearest_neighbours_A": "1 Ag at 2.63, 1 Ag at 2.82, 1 Ag at 2.83, 1 Ag at 2.85", "distance_beyond_the_edge's_row_A": 2.54, "height_over_the_edge's_row_A": 0.29, "most_displaced_atom_of_the_slab": "Ag, by 0.23 Å", "adatom's_Bader_charge_e": -0.36, "adatom's_Hirshfeld_moment_muB": 0.0, "change_in_the_work_function_eV": 0.11, "adatom's_rough_share_of_the_motion_along_the_path": 0.84, "atoms_around_the_adatom_A": "Au 0.00 0.00 0.00; Ag -0.03 -0.69 -2.54; Ag -0.03 2.15 -1.83; Ag 1.41 -2.37 -0.63; Ag -1.46 -2.37 -0.64; Ag 2.87 -0.61 -2.32; Ag -2.92 -0.61 -2.32; Ag 2.85 2.21 -1.92; Ag -2.91 2.20 -1.92"}}, "clean_surface": {"work_function_eV": {"r²SCAN+rVV10": 4.22, "PBEsol": 4.33, "RPBE": 3.98}}, "free_atom": {"moment_muB": {"r²SCAN+rVV10": 1.0, "PBEsol": 1.0, "RPBE": 1.0}}, "run_times": ["r²SCAN+rVV10 relaxation of a bulk metal in the DFT code (1 atoms): 8 s on 8 vCPUs (AMD EPYC).", "r²SCAN+rVV10 relaxation of a clean slab (80 atoms): 482 s on 16 vCPUs (AMD EPYC).", "search for sites and paths on the learned potential PET-MAD-S v1.6.0 (81 atoms): 275 s on 8 vCPUs (Intel Xeon).", "r²SCAN+rVV10 single points that steer the search in the DFT code, 5 runs (81 atoms): 10 to 19 s each on one H100.", "search for sites and paths on the learned potential PET-MAD-S v1.6.0, corrected to the DFT points so far, 3 runs (81 atoms): 173 to 673 s each on 8 vCPUs (AMD EPYC).", "r²SCAN+rVV10 points that settle a minimum, and its search for lower states, in the DFT code, 3 runs (81 atoms): 43 to 46 s each on one H100.", "r²SCAN+rVV10 points that settle a saddle, and its search for lower states, in the DFT code, 4 runs (81 atoms): 48 to 52 s each on one H100.", "r²SCAN+rVV10 single point of a clean slab, with the search for lower states, in the DFT code (80 atoms): 451 s on 16 vCPUs (AMD EPYC).", "r²SCAN+rVV10 states of a free atom in the DFT code (1 atoms): 21 s on 8 vCPUs (AMD EPYC).", "r²SCAN+rVV10 single points for the adatom's vibrations in the DFT code, 6 runs (81 atoms): 26 to 30 s each on one H100.", "PBEsol relaxation of a bulk metal in the DFT code (1 atoms): 8 s on 8 vCPUs (AMD EPYC).", "PBEsol relaxation of a clean slab, 2 runs (80 atoms): 33 to 220 s each on 16 vCPUs (AMD EPYC).", "PBEsol single point of a clean slab, with the search for lower states, in the DFT code (80 atoms): 230 s on 16 vCPUs (AMD EPYC).", "PBEsol states of a free atom in the DFT code (1 atoms): 10 s on 8 vCPUs (AMD EPYC).", "PBEsol points that settle a minimum, and its search for lower states, in the DFT code, 3 runs (81 atoms): 33 to 37 s each on one H100.", "PBEsol points that settle a saddle, and its search for lower states, in the DFT code, 4 runs (81 atoms): 30 to 42 s each on one H100.", "RPBE relaxation of a bulk metal in the DFT code (1 atoms): 8 s on 8 vCPUs (AMD EPYC).", "RPBE relaxation of a clean slab, 2 runs (80 atoms): 33 to 305 s each on 16 vCPUs (AMD EPYC).", "RPBE single point of a clean slab, with the search for lower states, in the DFT code (80 atoms): 247 s on 16 vCPUs (AMD EPYC).", "RPBE states of a free atom in the DFT code (1 atoms): 9 s on 8 vCPUs (AMD EPYC).", "RPBE points that settle a minimum, and its search for lower states, in the DFT code, 3 runs (81 atoms): 30 to 36 s each on one H100.", "RPBE points that settle a saddle, and its search for lower states, in the DFT code, 4 runs (81 atoms): 37 to 44 s each on one H100."]}